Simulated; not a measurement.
{"property": "core-level binding energies and their shifts (XPS)", "surface": "Ru(0001), with a full layer of H in fcc hollows", "species": "GaCl3 (gallium trichloride), adsorbed whole. Its Ga is bonded to 1 Ru of the surface.", "structure_from": "r²SCAN+rVV10 in our DFT code relaxed it, after a search with a learned potential. It's the lowest structure found in which the adsorbate stays whole, and its reactions, which may lead lower, weren't searched for. In that functional it lies at -0.76 eV from the clean slab and the free adsorbate.", "series": ["Core levels after adsorption of compounds of Ga on Ru(0001), with a full layer of H in fcc hollows, changing the ligands", "Core levels after adsorption of the compounds MCl3 on Ru(0001), with a full layer of H in fcc hollows, changing the central atom M", "Core levels after adsorption of GaCl3 on Ru(0001), changing how the surface is ended"], "slab": "The slab was cut from the bulk crystal, with 4 atomic layers. The lowest 2 are held at the bulk's places. Here its cell has 64 Ru, 16 H, Ga and 3 Cl in all, on 1.01 nm², which makes 0.99 of the added species per nm².", "definition": "A binding energy is the energy that takes one electron out of that atom's core shell, with the other electrons relaxed and the nuclei held, as in the main line of an X-ray photoelectron spectrum (XPS). It counts from the Fermi level. For a shift from a gas, the clean face's work function is added. A shift is this line less the other, so that a positive one is a higher binding energy. Its initial-state part is the change in the depth of the shell's Kohn–Sham level without a hole, and its final-state part is the rest, which is negative where the hole is better screened. Satellites, multiplets and vibrations are left out.", "method": "Plane-wave PAW DFT in VASP 6.6.1, in r²SCAN, RPBE and PBEsol, all on that one structure, with a cutoff of 450 eV, real-space projectors, Gaussian smearing of 0.15 eV, a shifted 3×3 mesh, and the Coulomb kernel cut off across the vacuum. The PAW files are Ru, H, Ga_d and Cl_GW. Each energy is the difference of two self-consistent total energies, with and without the hole (ΔSCF). The hole is spherical and has no spin, and the rest of the core is frozen. The runs have no spin. The electron goes to the Fermi level. Our own classical correction, for a charge and its mirror image with the calculated dipole, takes out the repulsion of the hole's periodic images. Charges are Bader's, from critic2, and count the hole's own. They're only a rough guide to a shift, since a hole makes its atom's basin swell, and the border between two atoms of one element moves easily. So a species' gain of Bader electrons overstates what the hole draws from the slab, most of all where its atom is bonded to the surface. A bond here is a distance within about 0.4 Å of the sum of two covalent radii.", "scale": "The calculation gives only differences, so each functional is made to match one measured line of each element, which no shift depends on: Ga 2p3/2 at 1116.4 eV from the Fermi level in gallium (as given by the X-Ray Data Booklet); Cl 2p3/2 at 207.39 eV in HCl gas (as given by Beach, 1985); Ru 3d5/2 at 280 eV from the Fermi level in ruthenium (as given by the X-Ray Data Booklet).", "known_errors": "Our lab check was on faces of metals, clean and with atoms or small molecules. r²SCAN missed 19 measured shifts of the substrate's own top atoms by 0.07 eV on average, or 20% of their mean size (RPBE by 0.06 eV and PBEsol by 0.06 eV), and by 0.1 at most, and had the right sign in 15 of the 15 of 0.2 eV or more. It missed 34 binding energies by 0.20 eV on average, or 0.05% (RPBE by 0.26 eV and PBEsol by 0.27 eV), and by 0.7 at most. In a change of those from one species or surface to another it missed by 0.29 eV, or 23% of the changes' mean size. That met our own marks. It had no case like this one, with such a species on this sort of substrate, so these values' errors may be larger. The scale of Ga is set in a metallic crystal, and carries over to other materials less well. On such scales r²SCAN's binding energies of gases were off from measurements by -0.1 to +0.1 eV for Sn, -1.2 to -0.3 eV for Ti, -1.1 to -0.3 eV for Cr, +0.3 to +0.4 eV for Fe and +0.2 to +0.9 eV for Co (at most 0.3%), and no other element was tested. A distance between such a line and another element's has that error too, and shifts between like compounds should be surer. On the molecules by which we chose the PAW files, r²SCAN's shifts differed on average from those of all-electron PySCF, whose whole core relaxes, by 0.04 eV for Ga (2%; 4 molecules; 0.29 eV in the final-state part alone), 0.09 eV for Cl (3%; 7 molecules; 0.03 eV in the final-state part alone) and 0.34 eV for Ru (5%; 3 molecules; 0.07 eV in the final-state part alone). In tests on Al, Cu or Ru, a line moved by 0.02 eV on average and 0.07 at most with the holes twice as far apart, at the same coverage (6 holes, in PBEsol); by 0.01 eV on average and 0.02 at most with a finer k-mesh (6 holes, in PBEsol); by 0.04 eV on average and 0.14 at most with a cutoff of 600 eV and exact projectors (6 holes, in r²SCAN). At the top of a tall species the holes' distance moved one by 0.11 eV. No thicker slab of a metal was tested. No shift of a surface species from a free molecule was checked against measurements, and such a one also has the error of the face's vacuum level. The lines are for this coverage, and include the field of the species in the other cells. In three PBEsol tests outside metals, a quarter of the coverage moved a line by 0.14 to 0.37 eV, or 14 to 27% of the species' change to the vacuum level. A line also depends on its structure: bonds 0.02 Å shorter moved one molecule's Hf 4f by 0.22 eV.", "substrate": {"about": "Its own lines are of a hole in a supercell of 96 atoms of the bulk crystal, at the slab's calculated lattice. The scales' crystals have lattices of their own, so even a pure metal's line can differ a little from the one that sets its scale.", "binding_energy_eV": {"Ru 3d5/2": {"r²SCAN": 279.99, "RPBE": 280.0, "PBEsol": 279.99}}, "clean_face's_work_function_eV": {"r²SCAN": 5.0, "RPBE": 4.84, "PBEsol": 5.03}, "work_function_with_the_species_in_r²SCAN_eV": 6.34}, "lines": [{"line": "Ga 2p3/2", "atom": "Ga1", "which_is": "Ga in GaCl3, bonded to 3 Cl, and to Ru of the surface", "atoms_like_it_with_itself": 1, "bond_lengths_ang": {"Cl": [2.17, 2.17, 2.18], "surface Ru": [2.74]}, "height_over_the_clean_face's_outermost_heavy_atom_ang": 2.8, "binding_energy_eV": {"r²SCAN": 1116.81, "RPBE": 1116.72, "PBEsol": 1116.67}, "in_r²SCAN": {"bader_charge_without_and_with_the_hole_e": [1.45, 1.5], "species'_gain_of_bader_electrons_with_the_hole": 0.79, "correction_for_the_hole's_images_already_included_eV": -0.03}}, {"line": "Cl 2p3/2", "atom": "Cl2", "which_is": "Cl in GaCl3, bonded to Ga", "atoms_like_it_with_itself": 3, "bond_lengths_ang": {"Ga": [2.17]}, "height_over_the_clean_face's_outermost_heavy_atom_ang": 3.5, "binding_energy_eV": {"r²SCAN": 197.57, "RPBE": 197.62, "PBEsol": 197.63}, "in_r²SCAN": {"bader_charge_without_and_with_the_hole_e": [-0.57, 0.06], "species'_gain_of_bader_electrons_with_the_hole": 0.49, "correction_for_the_hole's_images_already_included_eV": -0.11}}, {"line": "Ru 3d5/2", "atom": "Ru3", "which_is": "surface Ru bonded to 3 H and 9 Ru, and to Ga of the species", "atoms_like_it_with_itself": 1, "bond_lengths_ang": {"H": [1.77, 1.77, 1.77], "Ru": "2.69 to 2.72", "species Ga": [2.74]}, "height_over_the_clean_face's_outermost_heavy_atom_ang": 0.1, "binding_energy_eV": {"r²SCAN": 279.77, "RPBE": 279.78, "PBEsol": 279.74}, "shifts": [{"from": "the substrate's own line", "eV": {"r²SCAN": -0.23, "RPBE": -0.22, "PBEsol": -0.25}, "initial-state_part_in_r²SCAN_eV": -0.27, "final-state_part_in_r²SCAN_eV": 0.04}], "in_r²SCAN": {"bader_charge_without_and_with_the_hole_e": [0.05, -0.26], "correction_for_the_hole's_images_already_included_eV": 0.0}}], "agreement_of_the_functionals": {"shifts_whose_sign_they_agree_on": 1, "shifts_whose_sign_they_disagree_on": 0, "their_mean_span": "0.03 eV, or 15% of the shifts' mean size"}, "clean_face's_top_atoms'_binding_energies_in_r²SCAN_eV": ["Ru bonded to 3 H and 9 Ru, 0.0 Å deep: 279.77", "Ru bonded to 12 Ru, 2.1 Å deep: 280.10"], "structure": {"about": "In Å, with z along the outward normal. The atoms with lines are numbered, and the rest of the species and the slab's nearest atoms follow.", "cell_ang": [[10.788, 0.0, 0.0], [-5.394, 9.343, 0.0], [0.0, 0.0, 20.0]], "atoms": ["Ga1 0.00 0.00 0.00", "Cl2 -2.06 0.30 0.64", "Ru3 -0.01 -0.01 -2.74", "Cl 1.29 1.64 0.62", "Cl 0.77 -1.93 0.64", "H -1.28 -0.82 -1.80", "H -0.09 1.49 -1.80", "H 1.33 -0.70 -1.80", "Ru -0.01 -1.57 -4.94", "Ru 1.34 0.77 -4.94", "Ru -1.36 0.77 -4.94", "Ru -2.72 -0.01 -2.83", "Ru 1.35 -2.36 -2.83", "Ru -1.37 -2.36 -2.84", "Ru -1.37 2.35 -2.84", "Ru 2.71 -0.01 -2.84", "Ru 1.35 2.34 -2.83", "H 2.74 1.54 -1.81", "H -2.72 1.60 -1.82", "H -0.04 -3.16 -1.81", "H 1.35 3.91 -1.79", "H -4.08 -0.80 -1.79", "H 2.71 -3.14 -1.79"]}, "run_times": ["the ground state of a slab in VASP, in PBEsol and then RPBE and then r²SCAN (84 atoms): 1,439 s on 16 vCPUs (AMD EPYC).", "a core hole of a slab in VASP, in PBEsol and then RPBE and then r²SCAN, 3 runs (84 atoms): 1,125 to 1,968 s each on 16 vCPUs (AMD EPYC, Intel Xeon)."]}